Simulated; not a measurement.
{"formula": "Mn5Cr4O12", "space_group": "P-1", "property": "refractive index and optical absorption", "method": {"name": "r²SCAN+U by independent particles, moved to HSE06's gap, without excitons, local fields, phonons or spin–orbit coupling", "program": "dft", "known_error": "We have no test on magnets, and in our tests on 54 other crystals with direct gaps over 1.2 eV, it missed the refractive index measured below the gap by 3% on average."}, "notes": ["The onsets share the error of HSE06's gap. In our tests on 44 magnetic insulators of 3d metals, HSE06 missed the measured gap, mostly an edge of absorption, by 0.7 eV on average, and was usually too wide.", "The remaining notes are on the crystal's structure and ground state.", "In our tests on oxides, the gap in r²SCAN with a U missed measured ones by 0.5 eV on average, and was about as often too wide as too narrow.", "r²SCAN+U can choose the wrong magnetic order, or give one to a crystal that really has none."], "caution": "Some of these results are doubtful; see the notes after them.", "values": {"refractive_index_at_long_wavelengths": 2.12, "electronic_permittivity": 4.5, "refractive_index_at_589_nm": 2.21, "refractive_index_at_589_nm_by_polarisation": {"at 27° from c": 2.17, "at 46° from a": 2.2, "at 21° from b": 2.25}, "birefringence_at_long_wavelengths": 0.068, "birefringence_at_589_nm": 0.077, "abbe_number": null, "onset_of_direct_absorption_at_1_per_μm_eV": 2.65, "onset_above_band_gap_eV": 0.3, "onset_of_direct_absorption_at_10_per_μm_eV": 5.02, "direct_absorption_at_589_nm_per_μm": 0, "efficiency_of_an_ideal_solar_cell_0.5_μm_thick_by_direct_absorption_percent": 10.2}, "structure": {"cell": {"a": 6.07, "b": 8.381, "c": 10.346, "alpha": 112.94, "beta": 107.53, "gamma": 90.38}, "sites": [["Mn", "1a", 0, 0, 0], ["Mn", "1g", 0, 0.5, 0.5], ["Mn", "2i", 0.0862, 0.9564, 0.6618], ["Mn", "2i", 0.2523, 0.3742, 0.0059], ["Mn", "2i", 0.343, 0.3354, 0.6707], ["Mn", "2i", 0.4076, 0.2921, 0.329], ["Cr", "1d", 0.5, 0, 0], ["Cr", "1f", 0.5, 0, 0.5], ["Cr", "2i", 0.161, 0.6687, 0.3331], ["Cr", "2i", 0.1743, 0.6663, 0.8356], ["Cr", "2i", 0.3299, 0.8346, 0.167], ["O", "2i", 0.0214, 0.2776, 0.5247], ["O", "2i", 0.0274, 0.767, 0.9968], ["O", "2i", 0.127, 0.4303, 0.3378], ["O", "2i", 0.1452, 0.4254, 0.8255], ["O", "2i", 0.1936, 0.9049, 0.8417], ["O", "2i", 0.1927, 0.9066, 0.3327], ["O", "2i", 0.332, 0.5691, 0.6845], ["O", "2i", 0.3173, 0.0609, 0.142], ["O", "2i", 0.3379, 0.6084, 0.1892], ["O", "2i", 0.3643, 0.1011, 0.6645], ["O", "2i", 0.4723, 0.7642, 0.0061], ["O", "2i", 0.4698, 0.7598, 0.4911]], "relaxed_in": "r²SCAN+U (U = 1.7 eV on Mn and 1 eV on Cr)", "starting_structure": "a calculated one from the Materials Project"}, "ground_state": {"method": "r²SCAN+U", "program": "dft", "energy_above_hull_meV_per_atom": 13, "magnetic_order": "ferrimagnetic", "kind_of_order_is_decided_in_this_method": false}, "notes_on_the_results": {"notes": ["Every transition is moved up by 1.44 eV, which makes the least direct gap 2.41 eV, as in HSE06. The band gap in HSE06 is 2.35 eV, and without phonons nothing is absorbed between the two. The calculated cell is nearly 3 copies of a smaller one, whose bands it folds together, so the least direct gap here may be an indirect gap of that smaller cell.", "The transition across r²SCAN+U's least direct gap, at Γ in this cell's folded zone, is forbidden or nearly so: its Kane energy 2|p|²/m is under 0.01 eV. No transition at that point up to 3.0 eV higher has a mean Kane energy of 1 eV.", "Some polarisation reaches 1 per μm at 2.45 eV, and at 2.76 eV all of them do, a spread of 0.30 eV. The first polarisation lies at 40° from c and the last at 51° from a, 75° apart. In between, the strongest absorption falls back to 1.1 per μm, at 2.56 eV.", "Up to 9 eV, the mean ε₂, smoothed by 0.1 eV, has peaks of 0.92 at 3.9 eV and 5.6 at 7.3 eV.", "The mean index rises by 0.0922 from 656 to 486 nm, for an Abbe number of 13.1, which doesn't count, since the crystal absorbs at or near those wavelengths.", "Sunlight (AM1.5G) offers 8.2 mA/cm² above the band gap of 2.35 eV, of which a film 500 nm thick on a mirror, with no reflection at its front, absorbs 5.4 by direct transitions. With only the radiative loss of a perfect absorber with that gap, a film's efficiency would be 10.2%. That is as uncertain as the absorption near the edge.", "The shift exceeds the gap that it corrects, so the strength of the absorption near the edge is uncertain. Where that absorption is strong, the index is uncertain too, even at long wavelengths. In a magnet one shift for all transitions is crude, and those within an ion's own shell, which colour many such crystals, are missing. Its magnetic order, with its orbitals, has less symmetry than the given structure, and so adds to any difference between polarisations. Domains, or warmth, would average that part out.", "The remaining notes are on the crystal's structure and ground state.", "The magnetic order is undecided, since the lowest states are too close to rank with confidence."]}, "run_times": {"this_property": ["HSE06 single point with band energies (42 atoms, 16 k-points, bands at 7 k-points, spin-polarised): 2.7 min on 32 vCPUs (AMD EPYC).", "r²SCAN+U single point with independent-particle optics (42 atoms, 96 k-points, 48-point k-mesh for the optics, 404 bands, k·p interpolation between the k-points, spin-polarised): 7.8 min on 16 vCPUs (AMD EPYC).", "r²SCAN+U single point with independent-particle optics (42 atoms, 96 k-points, 1 k-point for the optics, 142 empty bands, spin-polarised): 12 min on 16 vCPUs (AMD EPYC).", "Together these used 6.7 vCPU-hours."]}}